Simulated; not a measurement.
{"formula": "Mg4IrPd2", "space_group": "R-3m", "property": "optical response and colour of a metal", "method": {"name": "r²SCAN", "program": "dft", "known_error": "In our tests on 21 metals, its reflectance near 633 nm missed the measured one by 4 percentage points in the median, but by 19 to 28 in copper, TiN and AuAl₂, and in an earlier test by 38 in VN."}, "notes": ["The spectrum is that of independent particles, without local fields or spin–orbit coupling. The free electrons' damping isn't calculated, but taken as 0.1 eV. The transitions between bands are smeared by 0.1 eV, and their lifetimes, which would smooth peaks and dips, are left out.", "A reflectance is a flat surface's at normal incidence, and the colour is that of its mirror reflection in daylight. They and ε are means over polarisations. The film is free-standing and has that mean ε, and the sunlight is AM1.5G. The sphere is far smaller than the wavelength, and a value for a range is a mean over photon energy.", "The lowest plasmon is taken as the first energy at which ε₁ rises through zero with an ε₂ under 2, or under 5 if that zero is sharp. The strongest peak of energy loss can lie far higher. Over 8 eV ε₁ often grazes zero, so the plasmon can be many eV wide, and another zero could have counted. Its energy hasn't been tested against measurement."], "values": {"unscreened_plasma_energy_of_free_electrons_eV": 4.89, "least_unscreened_plasma_energy_over_polarisations_eV": 4.73, "polarisation_of_plasmon_and_onset": "none, as they are those of the mean ε", "lowest_plasmon_eV": 12.42, "interband_onset_eV": null, "reflectance_percent": {"450 nm": 57, "550 nm": 64, "633 nm": 66, "650 nm": 66}, "permittivity_at_633_nm": {"ε1": -11, "ε2": 17}, "interband_ε2": {"0.5 eV": 66, "0.75 eV": 50, "1 eV": 32, "1.25 eV": 25, "1.5 eV": 23, "2 eV": 15, "3 eV": 7.6, "5 eV": 3.3}, "plasmonic_quality_−ε1/ε2_at_633_nm": 0.64, "colour_CIELAB": {"L*": 84, "a*": -1, "b*": 6, "C*": 6}, "sunlight_absorbed_by_an_opaque_piece_percent": 34, "daylight_through_a_10_nm_film_percent": 30, "width_of_hyperbolic_range_eV": 0.0, "absorption_of_a_small_sphere_in_water_um2_per_um3": {"400 to 700 nm": 24, "700 to 1350 nm": 5.0}, "mean_interband_ε2_from_800_to_2500_nm": 38}, "structure": {"cell": {"a": 4.462, "c": 21.124}, "sites": [["Mg", "6c", 0, 0, 0.1262], ["Mg", "6c", 0, 0, 0.3783], ["Ir", "3a", 0, 0, 0], ["Pd", "6c", 0, 0, 0.2533]], "relaxed_in": "r²SCAN", "starting_structure": "a calculated one from the Alexandria database"}, "ground_state": {"method": "r²SCAN", "program": "dft", "energy_above_hull_meV_per_atom": 96, "magnetic_order": "none"}, "notes_on_the_results": {"notes": ["The free electrons' plasma energy is 4.89 eV (4.7 across c and 5.2 along c). The mean ε₁ first rises through zero at 6.93 eV, but with an ε₂ of 2.2 that is too damped to count as a plasmon. With such a loss a zero counts only if its width is under a fifth of its energy, and this one's width is 4.44 eV. The lowest zero that is sharp, or has little loss, is the plasmon at 12.42 eV.", "The mean ε₂ of the transitions between bands is already over 1 at 0.3 eV, the lowest energy that is looked at, so no onset is given. A clear window, in which it stays under 1 just above the plasmon, is looked for only where the plasmon lies under 5 eV.", "Between 0.5 and 5 eV, a small sphere of it in water absorbs with its most prominent peak at 4.92 eV, where its cross-section for each volume is 131 μm² per μm³ and ε is −1.9 + 3.0i for the polarisation that absorbs most. The sphere's plasmon needs ε₁ near −3.5 and a small ε₂.", "From 7.52 eV to 7.89 eV, ε₁ is negative for one polarisation and positive for another, and that is the widest of several such stretches. But to count as hyperbolic it has to be larger in size than ε₂ in both, and no such range is 0.05 eV wide. Within that stretch it comes nearest at 7.76 eV, where ε is 0.76 + 2.4i across c and −0.09 + 2.3i along c."]}, "run_times": {"this_property": ["r²SCAN single point with independent-particle optics (7 atoms, 500 k-points, 100 bands, k·p interpolation between the k-points): 65 s on 4 vCPUs (AMD EPYC)."]}}